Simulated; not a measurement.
{"series": "A molecule breaks one of a surface atom's bonds (the etchant: HF; the proton's relay: NH₃; the surface: amorphous Si₂N₂O with 1.7 NH₂, 3.4 OH and 3.4 NH per nm²; the site: 1; the bond: to *NH (a back bond); the atom's bonds to the solid: 3)", "what_changes": "the atom's end groups", "about": "These values are gathered from the members' own records, and the series may have further members that aren't given here. A pair of members is compared in the methods that have both. The methods disagree on it if two put it in opposite orders, each by more than any stated margin, and it's otherwise too close to tell if one is within that margin. Signs are counted likewise. A percentage is null where the mean size is within the margin. Agreement between methods doesn't show that they're right.", "quantities": [{"quantity": "the barrier from the lowest earlier minimum on the surface to the saddle, in eV", "methods_and_checks": ["Plane-wave PAW DFT on slabs in VASP 6.6.1, with no zero-point terms. A learned potential proposed the structures, r²SCAN+rVV10 converged them, and any other method is a single point on those. Where 17 saddles from the same search were set against experiments, mostly for small molecules on silicon and metals, r²SCAN+rVV10's energy from the gas was off by 0.38 eV on average (70% of their mean size), and too low in 16. Against seven measured activation energies of eliminations from silanes, halodisilanes and germanes in the gas, r²SCAN+rVV10 with zero-point terms was off by 0.18 eV on average (8%), and missed our mark on the changes between like reactions (0.28 eV off, or about 100% of their mean size). On those molecules ωB97M-V (7%) and CCSD(T) (5%) met our marks. The highest step of one atom's removal didn't predict the measured activation energies of eight whole etches of Si and SiO₂, and missed our mark. Three of those, all by halogens or their atoms, had a stage for which no path to a stable product was found, and the other five were off by 0.8 eV on average (about 80%). These checks, and any counts of repeated searches, are from calculations in our DFT code, another code. The quickest 26 of 28 steps that were searched afresh in both codes had the same sort of outcome, though in one a search found only a part of the path. Their r²SCAN+rVV10 barriers and other energies differed by a mean 0.018 eV (under 2%), and by at most 0.05 eV but for two reaction energies (0.13 and 0.28 eV), whose searches probably found different products. The other 2 weren't compared. RPBE has no dispersion term, so can put a state that dispersion binds, as it does a large adsorbed molecule, far too high. The methods' agreement is therefore also counted without it."], "members": [{"member": "(OH)", "note": "Its own record lists a doubt. In its adsorbed complex a proton is shared or has passed to a base.", "r²SCAN+rVV10": 1.18, "HSE06-D3(BJ)": 1.21, "rev-vdW-DF2": 1.19, "RPBE": 1.42}, {"member": "F", "note": "Its own record lists a doubt. In its adsorbed complex a proton is shared or has passed to a base.", "r²SCAN+rVV10": 0.68, "HSE06-D3(BJ)": 0.72, "rev-vdW-DF2": 0.69, "RPBE": 0.79}], "agreement": {"margin": 0.03, "all methods but RPBE": {"on_each_member's_sign": {"agree": 2, "disagree": 0}, "on_each_pair's_order": {"agree": 1, "disagree": 0}}, "all methods": {"on_each_member's_sign": {"agree": 2, "disagree": 0}, "on_each_pair's_order": {"agree": 1, "disagree": 0}}, "HSE06-D3(BJ) against r²SCAN+rVV10": {"on_each_member's_sign": {"agree": 2, "disagree": 0}, "on_each_pair's_order": {"agree": 1, "disagree": 0}, "mean_difference": 0.035, "mean_absolute_difference_as_percent_of_the_mean_size": 3.8, "mean_absolute_difference_in_changes_between_members_as_percent_of_their_mean_size": 2.0}, "rev-vdW-DF2 against r²SCAN+rVV10": {"on_each_member's_sign": {"agree": 2, "disagree": 0}, "on_each_pair's_order": {"agree": 1, "disagree": 0}, "mean_difference": 0.01, "mean_absolute_difference_as_percent_of_the_mean_size": 1.1, "mean_absolute_difference_in_changes_between_members_as_percent_of_their_mean_size": 0.0}, "RPBE against r²SCAN+rVV10": {"on_each_member's_sign": {"agree": 2, "disagree": 0}, "on_each_pair's_order": {"agree": 1, "disagree": 0}, "mean_difference": 0.175, "mean_absolute_difference_as_percent_of_the_mean_size": 18.8, "mean_absolute_difference_in_changes_between_members_as_percent_of_their_mean_size": 26.0}}}, {"quantity": "the largest rise on the whole way from the reactants to the products, any desorption included, in eV", "methods_and_checks": ["Plane-wave PAW DFT on slabs in VASP 6.6.1, with no zero-point terms. A learned potential proposed the structures, r²SCAN+rVV10 converged them, and any other method is a single point on those. Where 17 saddles from the same search were set against experiments, mostly for small molecules on silicon and metals, r²SCAN+rVV10's energy from the gas was off by 0.38 eV on average (70% of their mean size), and too low in 16. Against seven measured activation energies of eliminations from silanes, halodisilanes and germanes in the gas, r²SCAN+rVV10 with zero-point terms was off by 0.18 eV on average (8%), and missed our mark on the changes between like reactions (0.28 eV off, or about 100% of their mean size). On those molecules ωB97M-V (7%) and CCSD(T) (5%) met our marks. The highest step of one atom's removal didn't predict the measured activation energies of eight whole etches of Si and SiO₂, and missed our mark. Three of those, all by halogens or their atoms, had a stage for which no path to a stable product was found, and the other five were off by 0.8 eV on average (about 80%). These checks, and any counts of repeated searches, are from calculations in our DFT code, another code. The quickest 26 of 28 steps that were searched afresh in both codes had the same sort of outcome, though in one a search found only a part of the path. Their r²SCAN+rVV10 barriers and other energies differed by a mean 0.018 eV (under 2%), and by at most 0.05 eV but for two reaction energies (0.13 and 0.28 eV), whose searches probably found different products. The other 2 weren't compared. RPBE has no dispersion term, so can put a state that dispersion binds, as it does a large adsorbed molecule, far too high. The methods' agreement is therefore also counted without it."], "members": [{"member": "(OH)", "note": "Its own record lists a doubt. In its adsorbed complex a proton is shared or has passed to a base.", "r²SCAN+rVV10": 1.18, "HSE06-D3(BJ)": 1.21, "rev-vdW-DF2": 1.19, "RPBE": 1.42}, {"member": "F", "note": "Its own record lists a doubt. In its adsorbed complex a proton is shared or has passed to a base.", "r²SCAN+rVV10": 0.68, "HSE06-D3(BJ)": 0.72, "rev-vdW-DF2": 0.69, "RPBE": 0.79}], "agreement": {"margin": 0.03, "all methods but RPBE": {"on_each_member's_sign": {"agree": 2, "disagree": 0}, "on_each_pair's_order": {"agree": 1, "disagree": 0}}, "all methods": {"on_each_member's_sign": {"agree": 2, "disagree": 0}, "on_each_pair's_order": {"agree": 1, "disagree": 0}}, "HSE06-D3(BJ) against r²SCAN+rVV10": {"on_each_member's_sign": {"agree": 2, "disagree": 0}, "on_each_pair's_order": {"agree": 1, "disagree": 0}, "mean_difference": 0.035, "mean_absolute_difference_as_percent_of_the_mean_size": 3.8, "mean_absolute_difference_in_changes_between_members_as_percent_of_their_mean_size": 2.0}, "rev-vdW-DF2 against r²SCAN+rVV10": {"on_each_member's_sign": {"agree": 2, "disagree": 0}, "on_each_pair's_order": {"agree": 1, "disagree": 0}, "mean_difference": 0.01, "mean_absolute_difference_as_percent_of_the_mean_size": 1.1, "mean_absolute_difference_in_changes_between_members_as_percent_of_their_mean_size": 0.0}, "RPBE against r²SCAN+rVV10": {"on_each_member's_sign": {"agree": 2, "disagree": 0}, "on_each_pair's_order": {"agree": 1, "disagree": 0}, "mean_difference": 0.175, "mean_absolute_difference_as_percent_of_the_mean_size": 18.8, "mean_absolute_difference_in_changes_between_members_as_percent_of_their_mean_size": 26.0}}}, {"quantity": "the saddle's energy from the gas, in eV", "methods_and_checks": ["Plane-wave PAW DFT on slabs in VASP 6.6.1, with no zero-point terms. A learned potential proposed the structures, r²SCAN+rVV10 converged them, and any other method is a single point on those. Where 17 saddles from the same search were set against experiments, mostly for small molecules on silicon and metals, r²SCAN+rVV10's energy from the gas was off by 0.38 eV on average (70% of their mean size), and too low in 16. Against seven measured activation energies of eliminations from silanes, halodisilanes and germanes in the gas, r²SCAN+rVV10 with zero-point terms was off by 0.18 eV on average (8%), and missed our mark on the changes between like reactions (0.28 eV off, or about 100% of their mean size). On those molecules ωB97M-V (7%) and CCSD(T) (5%) met our marks. The highest step of one atom's removal didn't predict the measured activation energies of eight whole etches of Si and SiO₂, and missed our mark. Three of those, all by halogens or their atoms, had a stage for which no path to a stable product was found, and the other five were off by 0.8 eV on average (about 80%). These checks, and any counts of repeated searches, are from calculations in our DFT code, another code. The quickest 26 of 28 steps that were searched afresh in both codes had the same sort of outcome, though in one a search found only a part of the path. Their r²SCAN+rVV10 barriers and other energies differed by a mean 0.018 eV (under 2%), and by at most 0.05 eV but for two reaction energies (0.13 and 0.28 eV), whose searches probably found different products. The other 2 weren't compared. RPBE has no dispersion term, so can put a state that dispersion binds, as it does a large adsorbed molecule, far too high. The methods' agreement is therefore also counted without it."], "members": [{"member": "(OH)", "note": "Its own record lists a doubt. In its adsorbed complex a proton is shared or has passed to a base.", "r²SCAN+rVV10": -0.68, "HSE06-D3(BJ)": -0.52, "rev-vdW-DF2": -0.6, "RPBE": 0.45}, {"member": "F", "note": "Its own record lists a doubt. In its adsorbed complex a proton is shared or has passed to a base.", "r²SCAN+rVV10": -0.95, "HSE06-D3(BJ)": -0.82, "rev-vdW-DF2": -0.89, "RPBE": -0.05}], "agreement": {"margin": 0.03, "all methods but RPBE": {"on_each_member's_sign": {"agree": 2, "disagree": 0}, "on_each_pair's_order": {"agree": 1, "disagree": 0}}, "all methods": {"on_each_member's_sign": {"agree": 1, "disagree": 1}, "on_each_pair's_order": {"agree": 1, "disagree": 0}}, "HSE06-D3(BJ) against r²SCAN+rVV10": {"on_each_member's_sign": {"agree": 2, "disagree": 0}, "on_each_pair's_order": {"agree": 1, "disagree": 0}, "mean_difference": 0.145, "mean_absolute_difference_as_percent_of_the_mean_size": 17.8, "mean_absolute_difference_in_changes_between_members_as_percent_of_their_mean_size": 11.1}, "rev-vdW-DF2 against r²SCAN+rVV10": {"on_each_member's_sign": {"agree": 2, "disagree": 0}, "on_each_pair's_order": {"agree": 1, "disagree": 0}, "mean_difference": 0.07, "mean_absolute_difference_as_percent_of_the_mean_size": 8.6, "mean_absolute_difference_in_changes_between_members_as_percent_of_their_mean_size": 7.4}, "RPBE against r²SCAN+rVV10": {"on_each_member's_sign": {"agree": 1, "disagree": 1}, "on_each_pair's_order": {"agree": 1, "disagree": 0}, "mean_difference": 1.02, "mean_absolute_difference_as_percent_of_the_mean_size": 124.5, "mean_absolute_difference_in_changes_between_members_as_percent_of_their_mean_size": 85.2}}}, {"quantity": "the adsorption energy, in eV", "methods_and_checks": ["Plane-wave PAW DFT on slabs in VASP 6.6.1, with no zero-point terms. A learned potential proposed the structures, r²SCAN+rVV10 converged them, and any other method is a single point on those. Where 17 saddles from the same search were set against experiments, mostly for small molecules on silicon and metals, r²SCAN+rVV10's energy from the gas was off by 0.38 eV on average (70% of their mean size), and too low in 16. Against seven measured activation energies of eliminations from silanes, halodisilanes and germanes in the gas, r²SCAN+rVV10 with zero-point terms was off by 0.18 eV on average (8%), and missed our mark on the changes between like reactions (0.28 eV off, or about 100% of their mean size). On those molecules ωB97M-V (7%) and CCSD(T) (5%) met our marks. The highest step of one atom's removal didn't predict the measured activation energies of eight whole etches of Si and SiO₂, and missed our mark. Three of those, all by halogens or their atoms, had a stage for which no path to a stable product was found, and the other five were off by 0.8 eV on average (about 80%). These checks, and any counts of repeated searches, are from calculations in our DFT code, another code. The quickest 26 of 28 steps that were searched afresh in both codes had the same sort of outcome, though in one a search found only a part of the path. Their r²SCAN+rVV10 barriers and other energies differed by a mean 0.018 eV (under 2%), and by at most 0.05 eV but for two reaction energies (0.13 and 0.28 eV), whose searches probably found different products. The other 2 weren't compared. RPBE has no dispersion term, so can put a state that dispersion binds, as it does a large adsorbed molecule, far too high. The methods' agreement is therefore also counted without it."], "members": [{"member": "(OH)", "note": "Its own record lists a doubt. In its adsorbed complex a proton is shared or has passed to a base.", "r²SCAN+rVV10": -1.86, "HSE06-D3(BJ)": -1.74, "rev-vdW-DF2": -1.79, "RPBE": -0.97}, {"member": "F", "note": "Its own record lists a doubt. In its adsorbed complex a proton is shared or has passed to a base.", "r²SCAN+rVV10": -1.63, "HSE06-D3(BJ)": -1.54, "rev-vdW-DF2": -1.58, "RPBE": -0.84}], "agreement": {"margin": 0.03, "all methods but RPBE": {"on_each_member's_sign": {"agree": 2, "disagree": 0}, "on_each_pair's_order": {"agree": 1, "disagree": 0}}, "all methods": {"on_each_member's_sign": {"agree": 2, "disagree": 0}, "on_each_pair's_order": {"agree": 1, "disagree": 0}}, "HSE06-D3(BJ) against r²SCAN+rVV10": {"on_each_member's_sign": {"agree": 2, "disagree": 0}, "on_each_pair's_order": {"agree": 1, "disagree": 0}, "mean_difference": 0.105, "mean_absolute_difference_as_percent_of_the_mean_size": 6.0, "mean_absolute_difference_in_changes_between_members_as_percent_of_their_mean_size": 13.0}, "rev-vdW-DF2 against r²SCAN+rVV10": {"on_each_member's_sign": {"agree": 2, "disagree": 0}, "on_each_pair's_order": {"agree": 1, "disagree": 0}, "mean_difference": 0.06, "mean_absolute_difference_as_percent_of_the_mean_size": 3.4, "mean_absolute_difference_in_changes_between_members_as_percent_of_their_mean_size": 8.7}, "RPBE against r²SCAN+rVV10": {"on_each_member's_sign": {"agree": 2, "disagree": 0}, "on_each_pair's_order": {"agree": 1, "disagree": 0}, "mean_difference": 0.84, "mean_absolute_difference_as_percent_of_the_mean_size": 48.1, "mean_absolute_difference_in_changes_between_members_as_percent_of_their_mean_size": 43.5}}}, {"quantity": "the reaction energy, in eV", "methods_and_checks": ["Plane-wave PAW DFT on slabs in VASP 6.6.1, with no zero-point terms. A learned potential proposed the structures, r²SCAN+rVV10 converged them, and any other method is a single point on those. Where 17 saddles from the same search were set against experiments, mostly for small molecules on silicon and metals, r²SCAN+rVV10's energy from the gas was off by 0.38 eV on average (70% of their mean size), and too low in 16. Against seven measured activation energies of eliminations from silanes, halodisilanes and germanes in the gas, r²SCAN+rVV10 with zero-point terms was off by 0.18 eV on average (8%), and missed our mark on the changes between like reactions (0.28 eV off, or about 100% of their mean size). On those molecules ωB97M-V (7%) and CCSD(T) (5%) met our marks. The highest step of one atom's removal didn't predict the measured activation energies of eight whole etches of Si and SiO₂, and missed our mark. Three of those, all by halogens or their atoms, had a stage for which no path to a stable product was found, and the other five were off by 0.8 eV on average (about 80%). These checks, and any counts of repeated searches, are from calculations in our DFT code, another code. The quickest 26 of 28 steps that were searched afresh in both codes had the same sort of outcome, though in one a search found only a part of the path. Their r²SCAN+rVV10 barriers and other energies differed by a mean 0.018 eV (under 2%), and by at most 0.05 eV but for two reaction energies (0.13 and 0.28 eV), whose searches probably found different products. The other 2 weren't compared. RPBE has no dispersion term, so can put a state that dispersion binds, as it does a large adsorbed molecule, far too high. The methods' agreement is therefore also counted without it."], "members": [{"member": "(OH)", "note": "Its own record lists a doubt. In its adsorbed complex a proton is shared or has passed to a base.", "r²SCAN+rVV10": -1.29, "HSE06-D3(BJ)": -1.09, "rev-vdW-DF2": -1.07, "RPBE": -0.56}, {"member": "F", "note": "Its own record lists a doubt. In its adsorbed complex a proton is shared or has passed to a base.", "r²SCAN+rVV10": -1.37, "HSE06-D3(BJ)": -1.17, "rev-vdW-DF2": -1.15, "RPBE": -0.73}], "agreement": {"margin": 0.03, "all methods but RPBE": {"on_each_member's_sign": {"agree": 2, "disagree": 0}, "on_each_pair's_order": {"agree": 1, "disagree": 0}}, "all methods": {"on_each_member's_sign": {"agree": 2, "disagree": 0}, "on_each_pair's_order": {"agree": 1, "disagree": 0}}, "HSE06-D3(BJ) against r²SCAN+rVV10": {"on_each_member's_sign": {"agree": 2, "disagree": 0}, "on_each_pair's_order": {"agree": 1, "disagree": 0}, "mean_difference": 0.2, "mean_absolute_difference_as_percent_of_the_mean_size": 15.0, "mean_absolute_difference_in_changes_between_members_as_percent_of_their_mean_size": 0.0}, "rev-vdW-DF2 against r²SCAN+rVV10": {"on_each_member's_sign": {"agree": 2, "disagree": 0}, "on_each_pair's_order": {"agree": 1, "disagree": 0}, "mean_difference": 0.22, "mean_absolute_difference_as_percent_of_the_mean_size": 16.5, "mean_absolute_difference_in_changes_between_members_as_percent_of_their_mean_size": 0.0}, "RPBE against r²SCAN+rVV10": {"on_each_member's_sign": {"agree": 2, "disagree": 0}, "on_each_pair's_order": {"agree": 1, "disagree": 0}, "mean_difference": 0.685, "mean_absolute_difference_as_percent_of_the_mean_size": 51.5, "mean_absolute_difference_in_changes_between_members_as_percent_of_their_mean_size": 112.5}}}]}